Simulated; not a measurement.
{"formula": "CuScSe2", "space_group": "C2/m", "property": "Bader charges", "method": {"name": "r²SCAN, with Bader's analysis of the density", "program": "our DFT code", "known_error": "In our tests on over 100 crystals, our DFT code's and VASP's mean charges of an element differed by 0.01 e in the median, and by about 0.3 e at most, in perchlorates, where our DFT code's match a calculation with all the electrons."}, "notes": ["A Bader charge is not an oxidation state: in a salt it's usually smaller, and in an alloy it also counts how the atoms share the space.", "Our own script averages the atoms' charges, and gives any maximum of the density on a bond between two like atoms of a non-metal or metalloid to those atoms.", "The remaining notes are on the crystal's structure and ground state.", "r²SCAN puts Cu's and Ag's filled d levels too high, so such a compound's gap is typically 0.6 to 1.1 eV too narrow, and can close."], "caution": "The crystal's structure or ground state is in some doubt; see the notes after the results.", "values": {"mean_charges_e": {"Cu": 0.43, "Sc": 1.77, "Se": -1.1}, "mean_basin_volumes_Å3": {"Cu": 13.8, "Sc": 10.8, "Se": 29.8}}, "structure": {"cell": {"a": 14.423, "b": 3.898, "c": 6.697, "beta": 116.62}, "sites": [["Cu", "4i", 0.1878, 0, 0.5295], ["Sc", "2a", 0, 0, 0], ["Sc", "2d", 0, 0.5, 0.5], ["Se", "4i", 0.1164, 0, 0.7882], ["Se", "4i", 0.3769, 0, 0.7216]], "relaxed_in": "r²SCAN", "starting_structure": "a calculated one from the Open Quantum Materials Database"}, "ground_state": {"method": "r²SCAN", "program": "our DFT code", "energy_above_hull_meV_per_atom": 35, "magnetic_order": "none"}, "notes_on_the_results": {"notes": ["The remaining notes are on the crystal's structure and ground state.", "The crystal lies 35 meV per atom above another structure of this formula, one from the Materials Project in space group C2/m too but with its atoms arranged differently."]}, "run_times": {"this_property": ["Our DFT code, r²SCAN single point with Bader charges (8 atoms, 240 k-points): 14 s on 4 vCPUs (AMD EPYC)."]}}